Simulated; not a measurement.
{"material": "amorphous SiO₂/largely crystalline HfO₂ with an oxide layer of 75% Nb and 25% Dy", "family": "dipole layers between amorphous silica and largely crystalline hafnia", "design": {"dopant": "Dy", "codopant": "Nb", "share": 75}, "added_cations_1e14_per_cm2": {"Dy": 1.81, "Nb": 5.44}, "method": "Learned potentials made this structure. NEP89 quenched the two films, and PET-MAD relaxed them, and then, with every mass set to 25 u, melted the middle of the stack at 5000 K, held it at 3200 K for 4.5 ps, cooled it to 1400 K in 9 ps and then to 100 K, and relaxed it. r²SCAN in our DFT code at 500 eV (PAW, Γ point, dipole correction) then relaxed it for up to 12 steps, towards 0.12 eV/Å. Atoms tagged 0 stayed where the potentials put them, and those tagged 2 moved as one body. The undoped stacks' and crystalline oxides' values were calculated beforehand in our DFT code, with the same PAW files. A threshold shift is the vacuum step of a blank, which is the same stack with a layer of HfO₂, less this stack's. The learned potential is poor for open 4f shells, so it melted Y in place of Dy, and only the DFT relaxation tells the two apart. There Dy is trivalent, with its 4f electrons held in the core, so their levels are left out of the gap.", "check_against_measurements": "This method missed its check: for six elements, differences between mean shifts were 0.32 V off, where 0.25 was allowed and predicting no change gives 0.44. That supports a large change's direction, and not its size. The other quantities are unchecked. Measured with Dy alone, in other stacks: about −0.25 V from a 1 nm cap, of which an unknown share reached the interface (Van Elshocht et al., Journal of Vacuum Science and Technology B 27, 209, 2009). No measured shift was compared for Nb.", "limits": "There is no silicon channel, gate metal or fixed charge, and the layer was put at the interface by hand. The potentials have no explicit long-range electrostatics. PET-MAD's energies favour large dipoles more than r²SCAN's do, so it probably exaggerates differences between layers. The slab's free faces can set its gap. The melt's height is fixed by an assumed volume for each oxide, which the added thickness mostly repeats.", "note": "This is one small glass. Its step scatters from glass to glass by 0.6 to 1.2 V, depending on the layer, so only the mean of many is a prediction. A state's shares are as our DFT code divides it among the atoms, and another division would give other shares.", "caution": "Some of these results are doubtful; see the notes after them.", "zero_of_the_shifts": "The blank only adds HfO₂ to HfO₂, which should shift nothing, yet its vacuum step lies 0.26 ± 0.05 V from that of the stack with no layer, for an unknown cause. So the zero of these shifts is unsure by about that much, and those from the blank were mostly more negative than the measured ones. This layer's mean shift is negative from the blank and positive from the stack with no layer, so the calculation doesn't show which way it moves a threshold.", "threshold_shift_of_all_cells_V": {"mean": -0.151, "standard_error": 0.07, "cells": 128, "mean_from_the_stack_with_no_layer": 0.113}, "r2SCAN": {"vacuum_step_hafnia_less_silica_eV": -1.672, "slab_gap_eV": 2.853, "highest_filled_state_shares": {"O": 0.95, "Si": 0.0, "Hf": 0.05, "Nb": 0.0, "Dy": 0.0}, "lowest_empty_state_shares": {"O": 0.31, "Si": 0.0, "Hf": 0.04, "Nb": 0.65, "Dy": 0.0}, "threshold_shift_V": 0.054, "largest_force_left_eV_per_angstrom": 0.143, "dopants": {"Dy": {"effective_coordination_number": 4.79, "oxygen_bond_angstrom": 2.223, "share_of_its_oxygens_on_Si": 0.2, "share_of_its_oxygens_on_Hf": 0.6}, "Nb": {"effective_coordination_number": 5.07, "oxygen_bond_angstrom": 1.95, "share_of_its_oxygens_on_Si": 0.04, "share_of_its_oxygens_on_Hf": 0.72}}, "Si_O_Si_bridges": 45, "oxygens_on_one_Si": 6, "O_O_bonds": 0}, "structure_from_the_learned_potentials": {"cell_angstrom": [10.5, 10.5, 30.0], "elements": "O O O O Si O Si O O O O O Si O O Si Si Si O Si Si O O O Si O Si O O Si O O O Si O O O O O Si Si O O Si O O O O O Si Si O O O O O O Si Si O Si O O O Si Si O O Si O O Si O O Hf Hf O O O O O O O O O Hf Hf O Hf O Hf Hf Hf Hf O O Hf O Hf O O O O O O O O Hf Hf O Hf Hf Hf O O O Hf O O O O O O Hf O Hf O O O O O O Hf Hf O O O Hf O O O O Hf Hf Nb O O O Nb Nb O O O Dy O Nb Dy O O O O O O Nb O O O O Nb O", "tags": "10110000110111101011100100001110110111110001000101110100000011100101001011211212112221121211122221221211121222221122222121121111121221211112221211111111111111111111111111", "positions_angstrom": [[4.589, 7.608, 10.812], [8.443, 6.073, 7.986], [5.832, 3.823, 11.862], [4.361, 9.976, 11.618], [9.724, 2.888, 8.467], [2.887, 0.908, 8.171], [4.263, 3.494, 7.139], [10.034, 6.24, 5.976], [0.402, 9.26, 10.446], [8.6, 8.863, 12.05], [4.219, 4.968, 6.472], [10.006, 6.446, 10.403], [3.539, 1.804, 9.375], [4.088, 5.177, 10.562], [1.097, 6.195, 12.592], [7.697, 0.242, 5.997], [1.853, 3.2, 11.362], [8.454, 5.959, 6.352], [6.717, 0.424, 12.086], [0.989, 6.061, 10.979], [4.374, 4.514, 12.013], [3.634, 6.554, 8.334], [2.22, 6.694, 6.17], [0.412, 8.423, 18.141], [1.938, 1.7, 7.085], [7.77, 4.581, 5.762], [6.352, 8.117, 6.256], [4.83, 7.526, 6.112], [7.752, 5.08, 10.395], [5.64, 0.181, 10.886], [7.621, 5.188, 13.114], [3.028, 2.708, 6.383], [8.886, 8.756, 9.061], [8.998, 5.564, 9.448], [8.655, 2.882, 7.279], [9.39, 1.975, 9.762], [4.253, 5.578, 13.222], [3.135, 3.472, 12.334], [9.601, 0.624, 11.929], [9.575, 2.11, 11.381], [7.491, 9.409, 8.64], [9.236, 10.458, 5.553], [0.541, 7.594, 8.07], [10.074, 9.576, 11.854], [6.641, 9.567, 5.524], [3.904, 3.24, 8.731], [10.012, 4.357, 9.102], [6.528, 9.804, 9.861], [6.643, 8.289, 7.839], [3.638, 6.604, 9.958], [7.391, 4.286, 11.788], [3.419, 8.16, 13.307], [7.672, 0.173, 7.631], [0.573, 9.3, 13.058], [0.144, 10.117, 7.838], [0.609, 8.67, 5.669], [5.844, 3.1, 6.968], [0.024, 8.908, 8.918], [0.727, 7.261, 6.47], [7.322, 1.73, 5.444], [7.339, 9.578, 12.821], [1.49, 4.57, 10.598], [2.117, 7.028, 10.343], [1.306, 0.767, 5.913], [0.179, 10.134, 6.208], [4.595, 8.468, 12.202], [0.671, 2.4, 7.886], [6.1, 8.496, 12.858], [3.73, 6.478, 6.736], [7.495, 7.1, 5.71], [4.946, 1.352, 10.031], [7.357, 3.101, 6.351], [7.534, 5.302, 20.502], [5.101, 3.862, 18.743], [7.426, 7.134, 24.128], [0.916, 3.704, 20.437], [0.111, 0.66, 18.599], [8.574, 1.885, 24.555], [5.498, 6.904, 18.765], [8.9, 3.636, 22.742], [7.398, 1.814, 20.745], [7.629, 3.415, 18.922], [3.324, 5.381, 24.553], [0.926, 3.632, 22.55], [0.887, 8.884, 24.508], [6.469, 3.102, 17.186], [2.513, 6.28, 13.909], [8.575, 8.883, 24.556], [6.294, 3.629, 20.493], [6.175, 3.637, 22.543], [1.821, 7.283, 17.49], [1.159, 0.289, 20.367], [8.91, 5.17, 18.952], [7.426, 3.634, 24.129], [3.33, 8.888, 24.552], [6.134, 8.886, 24.497], [4.766, 8.887, 23.022], [7.721, 8.734, 20.706], [10.018, 8.885, 23.033], [3.329, 1.885, 24.552], [8.111, 0.032, 19.123], [3.645, 3.634, 22.735], [2.704, 0.498, 18.751], [8.218, 7.113, 18.791], [7.813, 4.85, 17.054], [3.65, 7.135, 22.742], [2.751, 4.229, 19.724], [4.765, 1.886, 23.022], [7.429, 0.133, 24.129], [0.885, 1.886, 24.51], [10.017, 1.886, 23.034], [2.179, 3.633, 24.132], [6.497, 10.326, 20.462], [0.443, 2.756, 12.01], [8.898, 7.138, 22.737], [6.129, 5.385, 24.5], [2.179, 7.134, 24.133], [6.176, 7.133, 22.541], [0.928, 7.137, 22.549], [5.002, 5.407, 20.895], [3.649, 0.137, 22.735], [2.579, 7.0, 19.46], [1.85, 4.714, 15.077], [2.184, 0.134, 24.134], [4.836, 2.003, 20.658], [9.245, 8.846, 19.087], [10.157, 3.451, 18.845], [10.25, 1.828, 20.877], [2.241, 2.025, 20.6], [0.881, 5.389, 24.501], [5.6, 9.8, 18.652], [8.572, 5.387, 24.552], [4.763, 5.384, 23.024], [6.521, 7.121, 20.515], [6.133, 1.887, 24.496], [5.179, 8.81, 20.977], [10.195, 5.262, 20.706], [8.861, 1.834, 19.309], [10.408, 9.25, 20.729], [8.902, 0.134, 22.743], [0.928, 0.134, 22.553], [6.177, 0.134, 22.543], [8.741, 0.14, 15.913], [10.013, 5.388, 23.028], [3.57, 2.418, 19.154], [2.232, 2.786, 17.686], [2.802, 0.558, 16.026], [0.189, 2.48, 16.212], [7.531, 5.152, 15.029], [4.367, 10.226, 17.297], [8.332, 2.98, 11.924], [6.262, 3.769, 15.331], [3.227, 8.731, 17.294], [6.574, 7.954, 17.092], [5.479, 9.611, 16.017], [0.412, 4.367, 16.122], [1.919, 9.455, 14.602], [7.869, 10.085, 14.277], [2.334, 1.978, 10.428], [0.286, 5.648, 17.532], [8.411, 9.11, 17.021], [4.844, 1.712, 17.646], [9.514, 4.877, 15.048], [3.882, 5.81, 19.09], [3.374, 5.768, 17.335], [1.759, 7.448, 15.402], [6.823, 6.773, 15.327], [0.25, 10.486, 15.863], [1.366, 1.176, 17.098], [7.892, 1.686, 16.945]]}, "structure_after_r2SCAN": {"cell_angstrom": [10.5, 10.5, 30.0], "elements": "O O O O Si O Si O O O O O Si O O Si Si Si O Si Si O O O Si O Si O O Si O O O Si O O O O O Si Si O O Si O O O O O Si Si O O O O O O Si Si O Si O O O Si Si O O Si O O Si O O Hf Hf O O O O O O O O O Hf Hf O Hf O Hf Hf Hf Hf O O Hf O Hf O O O O O O O O Hf Hf O Hf Hf Hf O O O Hf O O O O O O Hf O Hf O O O O O O Hf Hf O O O Hf O O O O Hf Hf Nb O O O Nb Nb O O O Dy O Nb Dy O O O O O O Nb O O O O Nb O", "tags": "10110000110111101011100100001110110111110001000101110100000011100101001011211212112221121211122221221211121222221122222121121111121221211112221211111111111111111111111111", "positions_angstrom": [[4.688, 7.645, 10.771], [8.443, 6.073, 7.986], [5.888, 3.83, 11.866], [4.419, 9.996, 11.648], [9.724, 2.888, 8.467], [2.887, 0.908, 8.171], [4.263, 3.494, 7.139], [10.034, 6.24, 5.976], [0.445, 9.291, 10.417], [8.694, 8.948, 12.061], [4.219, 4.968, 6.472], [10.056, 6.437, 10.392], [3.546, 1.802, 9.366], [4.174, 5.224, 10.57], [1.186, 6.095, 12.552], [7.697, 0.242, 5.997], [1.895, 3.258, 11.292], [8.454, 5.959, 6.352], [6.779, 0.502, 12.034], [1.06, 6.057, 10.932], [4.438, 4.537, 12.012], [3.634, 6.554, 8.334], [2.22, 6.694, 6.17], [0.445, 8.598, 18.007], [1.938, 1.7, 7.085], [7.77, 4.581, 5.762], [6.352, 8.117, 6.256], [4.83, 7.526, 6.112], [7.758, 5.06, 10.327], [5.673, 0.209, 10.876], [7.807, 5.259, 12.959], [3.028, 2.708, 6.383], [8.886, 8.758, 9.075], [9.021, 5.577, 9.434], [8.655, 2.882, 7.279], [9.403, 1.962, 9.753], [4.338, 5.555, 13.256], [3.16, 3.526, 12.288], [9.75, 0.684, 11.963], [9.628, 2.145, 11.357], [7.491, 9.409, 8.64], [9.236, 10.458, 5.553], [0.541, 7.594, 8.07], [10.178, 9.623, 11.846], [6.641, 9.567, 5.524], [3.904, 3.24, 8.731], [10.012, 4.357, 9.102], [6.534, 9.802, 9.862], [6.643, 8.289, 7.839], [3.699, 6.639, 9.955], [7.439, 4.282, 11.726], [3.553, 8.09, 13.264], [7.672, 0.173, 7.631], [0.729, 9.307, 12.984], [0.144, 10.117, 7.838], [0.609, 8.67, 5.669], [5.844, 3.1, 6.968], [0.024, 8.908, 8.918], [0.727, 7.261, 6.47], [7.322, 1.73, 5.444], [7.432, 9.688, 12.798], [1.592, 4.599, 10.452], [2.186, 7.074, 10.37], [1.306, 0.767, 5.913], [0.179, 10.134, 6.208], [4.709, 8.475, 12.176], [0.671, 2.4, 7.886], [6.211, 8.579, 12.835], [3.73, 6.478, 6.736], [7.495, 7.1, 5.71], [4.951, 1.356, 10.018], [7.357, 3.101, 6.351], [7.526, 5.599, 20.255], [5.117, 4.117, 18.457], [7.405, 7.402, 23.85], [0.92, 3.929, 20.142], [0.094, 0.808, 18.376], [8.553, 2.152, 24.278], [5.542, 7.175, 18.433], [8.879, 3.903, 22.465], [7.348, 2.091, 20.45], [7.672, 3.709, 18.699], [3.303, 5.648, 24.276], [0.906, 3.899, 22.272], [0.866, 9.151, 24.231], [6.503, 3.367, 16.94], [2.558, 6.21, 13.91], [8.554, 9.15, 24.278], [6.308, 3.921, 20.221], [6.154, 3.904, 22.266], [1.796, 7.463, 17.274], [1.144, 0.519, 20.116], [8.9, 5.457, 18.701], [7.406, 3.902, 23.852], [3.309, 9.155, 24.275], [6.113, 9.153, 24.22], [4.745, 9.154, 22.745], [7.71, 8.972, 20.468], [9.997, 9.152, 22.756], [3.308, 2.152, 24.274], [8.116, 0.277, 18.955], [3.625, 3.902, 22.457], [2.732, 0.741, 18.464], [8.252, 7.39, 18.519], [7.644, 5.227, 16.927], [3.629, 7.402, 22.465], [2.745, 4.427, 19.337], [4.744, 2.154, 22.745], [7.408, 0.401, 23.852], [0.864, 2.153, 24.233], [9.996, 2.153, 22.757], [2.158, 3.9, 23.855], [6.503, 10.585, 20.21], [0.464, 2.887, 11.938], [8.878, 7.405, 22.46], [6.108, 5.653, 24.222], [2.158, 7.402, 23.856], [6.155, 7.4, 22.264], [0.907, 7.405, 22.271], [4.983, 5.67, 20.596], [3.628, 0.405, 22.458], [2.644, 7.172, 19.177], [1.864, 4.661, 15.079], [2.163, 0.402, 23.857], [4.786, 2.301, 20.355], [9.263, 9.117, 18.87], [10.196, 3.685, 18.464], [10.235, 2.112, 20.588], [2.221, 2.26, 20.297], [0.861, 5.656, 24.224], [5.595, 10.098, 18.412], [8.551, 5.655, 24.275], [4.742, 5.652, 22.747], [6.488, 7.406, 20.238], [6.112, 2.155, 24.219], [5.154, 9.069, 20.694], [10.181, 5.461, 20.424], [8.841, 2.075, 18.999], [10.399, 9.499, 20.531], [8.881, 0.402, 22.466], [0.907, 0.401, 22.276], [6.156, 0.401, 22.266], [8.966, 0.492, 15.727], [9.992, 5.655, 22.751], [3.582, 2.646, 18.863], [2.069, 2.978, 17.316], [2.925, 0.802, 15.718], [0.016, 2.307, 16.014], [7.812, 5.316, 14.855], [4.414, 10.414, 17.007], [8.358, 2.968, 11.9], [6.454, 3.971, 15.084], [3.109, 9.03, 16.949], [6.804, 8.122, 16.745], [5.49, 9.668, 15.769], [0.58, 4.229, 16.283], [2.177, 9.488, 14.435], [7.974, 10.305, 14.213], [2.353, 1.974, 10.432], [0.363, 5.818, 17.364], [8.514, 9.49, 16.849], [4.826, 1.953, 17.364], [9.599, 4.697, 15.187], [3.974, 6.032, 18.732], [3.452, 6.009, 16.98], [1.756, 7.509, 15.217], [7.407, 7.075, 15.015], [0.441, 10.421, 15.695], [1.434, 1.176, 16.817], [7.936, 1.933, 16.84]]}, "notes_on_the_results": {"known_limit": "Where our DFT code holds a lanthanide's 4f shell in the core, it uses pslibrary's PAW files with an added f projector. That projector was set by agreement with VASP, so a repeat in VASP isn't wholly independent. "}, "run_times": ["melt and quench of 2 cells with the learned potential PET-MAD, 64 runs (170 atoms): 2,602 to 6,623 s each on 4 vCPUs (AMD EPYC, Intel Xeon).", "r²SCAN relaxation in our DFT code, 128 runs (170 atoms): 112 to 731 s each on 16 vCPUs (AMD EPYC, Intel Xeon).", "HSE06 single point in our DFT code, 4 runs (170 atoms): 587 to 910 s each on 16 vCPUs (AMD EPYC, Intel Xeon)."]}